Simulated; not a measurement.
{"material": "amorphous In₈₂Mg₁₈ oxide", "nominal_atomic_percent": {"In": 34.02, "Mg": 7.47, "O": 58.51}, "how_its_cells_were_made": "The learned potential PET-MAD-S 1.6 cooled 6 melts of about 100 atoms (starting temperature 3200 to 3500 K) at 71 to 680 K/ps, with its pressure corrected to DFT's, to 45% of their starting temperature, and then to 300 K in a few ps. VASP, in r²SCAN+rVV10 without spin, then relaxed each glass's atoms and volume at 0 K. Springs kept the hot anions from pairing. So fast a quench leaves more disorder than a real glass has, and the composition may really crystallise or unmix.", "cell": "Number 5 of 6. One cell's values scatter about the glass's.", "atoms_in_the_cell": {"In": 34, "Mg": 7, "O": 58}, "structure": {"method": "A learned potential's quench, last relaxed in r²SCAN+rVV10 by our DFT code.", "cubic_cell_side_angstrom": 10.905, "positions_angstrom": {"In": [[2.18, 4.91, 10.4], [8.33, 8.71, 0.61], [9.81, 3.04, 8.05], [4.92, 1.78, 2.66], [6.28, 7.54, 3.28], [2.94, 7.59, 1.76], [3.59, 9.07, 8.99], [10.78, 5.92, 1.42], [5.42, 10.02, 5.04], [10.1, 2.98, 0.42], [8.24, 5.97, 9.67], [6.07, 7.64, 7.48], [0.28, 10.61, 0.86], [0.48, 7.79, 9.68], [6.19, 5.0, 4.81], [0.33, 0.27, 8.6], [3.54, 5.99, 7.17], [8.56, 9.99, 5.51], [0.02, 1.79, 5.03], [0.73, 8.61, 6.48], [5.54, 0.52, 7.96], [0.66, 5.44, 7.39], [7.34, 2.01, 5.09], [8.67, 9.28, 8.55], [2.78, 2.98, 8.14], [7.19, 4.15, 1.65], [5.26, 9.82, 1.02], [7.62, 1.28, 10.25], [3.42, 2.44, 5.27], [10.88, 8.59, 3.42], [2.68, 10.46, 3.43], [9.45, 4.81, 4.01], [8.83, 6.73, 6.33], [6.38, 3.81, 7.7]], "Mg": [[4.08, 4.76, 2.21], [5.34, 6.82, 10.68], [5.0, 3.86, 10.34], [8.3, 0.59, 2.4], [1.6, 5.49, 4.43], [1.44, 2.8, 2.62], [3.27, 1.05, 10.68]], "O": [[4.83, 9.45, 7.07], [5.78, 5.56, 2.85], [1.98, 6.31, 8.78], [4.46, 4.43, 8.32], [7.67, 3.67, 3.87], [0.37, 1.81, 7.07], [9.94, 4.93, 6.2], [1.76, 1.38, 4.09], [5.54, 3.25, 5.71], [3.78, 0.4, 1.58], [9.88, 8.32, 5.23], [4.55, 7.21, 8.75], [6.79, 0.3, 6.16], [6.49, 7.92, 1.25], [8.21, 2.25, 1.08], [9.58, 9.69, 2.1], [7.37, 10.81, 8.8], [5.14, 6.53, 5.87], [7.4, 7.94, 9.57], [4.55, 10.76, 9.76], [10.23, 7.2, 7.99], [2.5, 4.18, 6.23], [0.09, 1.55, 1.73], [7.78, 8.49, 6.82], [0.94, 3.84, 8.75], [9.37, 4.25, 9.71], [6.66, 1.02, 3.35], [1.57, 0.29, 10.23], [9.58, 7.04, 0.1], [1.38, 9.49, 4.74], [3.19, 2.93, 10.22], [2.81, 6.04, 3.02], [1.52, 9.28, 2.03], [9.2, 4.66, 1.85], [8.09, 2.84, 6.93], [0.94, 4.11, 1.03], [3.95, 5.51, 0.39], [4.44, 8.91, 3.07], [10.88, 6.47, 3.41], [6.61, 5.18, 10.69], [10.14, 9.55, 10.12], [1.39, 6.92, 0.42], [9.17, 0.83, 4.45], [4.2, 0.62, 4.43], [1.59, 9.17, 8.35], [7.09, 9.19, 4.17], [1.72, 6.74, 6.06], [9.77, 1.55, 9.64], [7.86, 6.3, 4.51], [3.98, 8.41, 0.16], [7.23, 10.58, 0.81], [6.11, 2.38, 9.23], [5.36, 3.24, 1.3], [3.43, 3.22, 3.26], [7.33, 5.76, 7.67], [10.09, 10.12, 7.19], [0.34, 3.71, 4.07], [3.72, 1.45, 7.17]]}}, "density": {"method": "The volume that VASP's r²SCAN+rVV10 gave after the learned potential's quench.", "known_error": "It was 4% from the measured density (root mean square) in 45 oxide glasses and dense films.", "g_per_cm3": 6.41}, "thermal_conductivity": {"method": "Calculated by the harmonic theory of Allen and Feldman, in r²SCAN+rVV10 without spin, by our plane-wave PAW DFT code. That relaxed the cell's atoms again at its volume, to 0.003 eV/Å, and found its force constants by perturbation theory, at 500 eV and Γ. They were interpolated to 4×4×4 wavevectors, with the long-ranged forces of the Born charges. A mode's diffusivity sums its couplings to the others by the heat flux, and we gave that sum's delta function a Gaussian's standard deviation of 1.1 meV, which is four spacings of the lower half of the modes. The modes have Bose–Einstein statistics, and the structure is frozen at every temperature. Anharmonicity, the long free paths of sound waves, any electrons' heat and a film's interfaces are left out.", "known_error": "It usually reads low, and it failed its check on films. For about 55 bulk oxide glasses at room temperature, it gave a median 0.8 of the measured value, and 0.65 to 1.1 for eight in ten. About a quarter of those were measured as diffusivities, which we multiplied by our own heat capacities. For 19 oxide and nitride films the median was 0.8 too, but that range was 0.5 to 1.6, and it predicted the changes between one laboratory's films no better than assuming none. In–Zn and In–Ga–Zn oxides read 0.45 to 0.75, and no oxide of Hf or Zr could be checked. Other temperatures are nearly unchecked, and the cold values can be much lower still, as Si₃N₄'s was at 100 K.", "at_300_k_w_per_m_k": 0.776, "along_x_y_and_z_at_300_k_w_per_m_k": [0.783, 0.781, 0.764], "by_temperature_w_per_m_k": {"100 K": 0.427, "150 K": 0.568, "200 K": 0.665, "250 K": 0.731, "300 K": 0.776, "400 K": 0.829, "500 K": 0.857, "600 K": 0.874}}, "dielectric_response": {"method": "Perturbation theory in r²SCAN+rVV10 by our DFT code, on a shifted 2×2×2 mesh, with the ions' part from the harmonic modes at Γ. One soft mode can dominate that part in a cell.", "known_error": "These weren't themselves checked against measurements. In 356 oxide cells both constants were a median 2% above those of a method in VASP, whose static constant erred by about 25% against measured oxides. That one was 1.6 to 1.8 times too high for five of nine films with much La or Zr, and only 0.4 to 0.6 of the four highest measured constants, those of Nb₂O₅, SrTa₂O₆, LaLuO₃ and a bismuth borate.", "electronic_dielectric_constant": 4.33, "static_dielectric_constant": 15.1, "mean_born_charges_e": {"In": 3.18, "Mg": 2.15, "O": -2.12}}, "notes_on_the_results": {"remarks": ["3 of the 6 melts showed Bragg peaks at first, and ended amorphous only when cooled again, faster."]}, "run_times": ["r²SCAN+rVV10 relaxation, perturbation theory with a field and Allen–Feldman sums in our DFT code (99 atoms): 723 s on 16 vCPUs (AMD EPYC)."]}